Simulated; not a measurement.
{"formula": "TaNbCS2", "space_group": "P3m1", "property": "plasma frequency and Fermi velocity", "method": {"name": "r²SCAN+rVV10", "program": "The DFT code and BoltzTraP2 26.3.1", "known_error": "In our tests on 28 metals, its plasma frequencies missed the measured ones by 13% in the median and were mostly too high, most of all in the magnets Fe and FeSn, at 1.7 and 2.6 times the measured."}, "notes": ["BoltzTraP2 interpolated the bands from 2095 irreducible k-points. The sums over the Fermi surface are at 300 K, without spin–orbit coupling. The plasma frequency is Drude's, unscreened. All electrons are taken to have one mean free path λ, which isn't calculated. Correlations that make electrons heavier are left out."], "values": {"plasma_frequency_eV": 4.0, "rms_fermi_velocity_1e5_m_per_s": 5.97, "resistivity_times_mean_free_path_1e-16_ohm_m2": 19.7, "lowest_plasma_frequency_eV": 1.08, "highest_plasma_frequency_eV": 4.83, "resistivity_times_mean_free_path_along_best_axis_1e-16_ohm_m2": 13.5, "resistivity_times_mean_free_path_along_worst_axis_1e-16_ohm_m2": 204}, "structure": {"cell": {"a": 3.277, "c": 8.632}, "sites": [["Ta", "1a", 0, 0, 0], ["Nb", "1b", "1/3", "2/3", 0.2749], ["C", "1c", "2/3", "1/3", 0.1343], ["S", "1a", 0, 0, 0.4622], ["S", "1b", "1/3", "2/3", 0.8136]], "relaxed_in": "r²SCAN+rVV10", "starting_structure": "a calculated one from the Open Quantum Materials Database"}, "ground_state": {"method": "r²SCAN+rVV10", "program": "dft", "energy_above_hull_meV_per_atom": 31, "magnetic_order": "none"}, "notes_on_the_results": {"notes": ["The plasma frequency is 4.83 eV in the ab plane and 1.08 along c, with a root mean square of 4.00. On their own k-mesh, these sums have 0.28 states per eV and atom at the Fermi level.", "The resistivity times λ is 13.5 × 10⁻¹⁶ Ω m² in the ab plane and 204 along c, with a harmonic mean of 19.7."]}, "run_times": {"this_property": ["r²SCAN+rVV10 single point with band energies, 5 runs (5 atoms, 576 k-points): from 13 s (bands at 119 k-points) to 24 s (bands at 320 k-points) on 4 vCPUs (AMD EPYC), summing to 89 s.", "r²SCAN+rVV10 single point with band energies, 2 runs (5 atoms, 576 k-points): 10 s (bands at 766 k-points) and 15 s (bands at 2,095 k-points) on 16 vCPUs (AMD EPYC).", "BoltzTraP2, band interpolation and Boltzmann transport, 4 runs (5 atoms, 3 bands): from 4 s (119 irreducible k-points) to 26 s (2,095 irreducible k-points) on 4 vCPUs (AMD EPYC), summing to 42 s.", "Together these used 15 vCPU-minutes."]}}